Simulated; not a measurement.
{"formula": "SnRuIrO6", "space_group": "P4_2nm", "property": "relaxed structure and formation energy", "method": {"name": "r²SCAN", "program": "Our DFT code, and our DFT code for spin–orbit coupling, in r²SCAN's locally collinear form", "known_error": "On oxides and halides in our tests, it missed measured formation enthalpies by 0.07 eV per atom and volumes by 1% on average. Its competing phases and elements may have used any of our builds. Put on one zero, their energies agreed within 0.13 meV per atom in nine of ten, but about one magnetic run in fifty ended in another state."}, "notes": ["A learned potential took the relaxation's first steps, and DFT finished it. No distortion of lower symmetry was looked for, except any that an order of spins or orbitals brings, so the crystal may be unstable against one.", "The values with spin–orbit coupling rest on a further run, with no atom moved and the spins started along c. All the others leave it out. In our tests on six compounds, our DFT code and VASP differed by 0.01 eV per atom on average in the coupling's effect on the formation energy.", "The hull is built from a list of measured and predicted phases of these elements, in the same method. Most of those were relaxed by a learned potential and then loosely by DFT, which in a few left the potential's cell as it was.", "In our tests the cohesive energies of 22 transition metals missed by 0.4 eV per atom on average, and a compound carries its elements' errors in proportion.", "A label such as O1 counts that element's sites, in the structure's order.", "Our list of phases has no other structure of this formula, so none was compared.", "The magnetic orders were compared without spin–orbit coupling, which is strong on Ru and Ir, and can change which is lowest.", "r²SCAN can choose the wrong magnetic order, or give one to a crystal that really has none."], "caution": "Some of these results are doubtful; see the notes after them.", "values": {"formation_energy_eV_per_atom": -1.28, "energy_above_hull_meV_per_atom": 66, "cohesive_energy_eV_per_atom": 5.03, "band_gap_eV": 0.2, "gap_is_direct": false, "least_direct_gap_eV": 0.32, "density_g_per_cm3": 8.42, "volume_Å3_per_atom": 11.13, "magnetic_order": "ferrimagnetic", "kind_of_order_is_decided_in_this_method": false, "net_moment_μB_per_formula_unit": 1.0, "formation_energy_with_spin_orbit_eV_per_atom": -1.29, "band_gap_with_spin_orbit_eV": 0.23, "dimensions_of_bonding": 3, "is_polar": true, "nearest_neighbours_Å": {"Ir–O": 1.96, "Ru–O": 1.96, "Sn–O": 2.04}, "neighbours": {"Sn": "6 O (2 at 2.04, 2 at 2.06 and 2 at 2.07 Å) [SnO₆ octahedron, angles 76 to 104°]", "Ru": "6 O (2 at 1.96 and 4 at 2.00 Å) [RuO₆ octahedron, angles 74 to 103°]", "Ir": "6 O (2 at 1.96 and 4 at 2.01 Å) [IrO₆ octahedron, angles 73 to 104°]", "O1": "1 Ru at 2.00 Å, 1 Ir at 2.01 Å and 1 Sn at 2.04 Å", "O2": "1 Ir at 1.96 Å, 1 Ru at 2.00 Å and 1 Sn at 2.07 Å", "O3": "1 Ru at 1.96 Å, 1 Ir at 2.01 Å and 1 Sn at 2.06 Å"}, "shortest_distances_of_other_pairs_Å": {"Sn–Ir": 3.17, "Sn–Ru": 3.17, "Ru–Ir": 3.21}, "lowest_mixture_of_other_formulas": [{"formula": "RuIrO4", "space_group": "I4_1md", "share_of_atoms": 0.667, "formation_energy_eV_per_atom": -1.084, "structure_is_from": "OQMD"}, {"formula": "SnO2", "space_group": "P4_2/mnm", "share_of_atoms": 0.333, "formation_energy_eV_per_atom": -1.869, "structure_is_from": "the Materials Project"}], "energy_above_that_mixture_meV_per_atom": 66}, "structure": {"cell": {"a": 4.582, "c": 9.546}, "sites": [["Sn", "2a", 0, 0, 0], ["Ru", "2a", 0, 0, 0.3319], ["Ir", "2a", 0, 0, 0.6683], ["O", "4c", 0.1855, 0.1855, 0.4994], ["O", "4c", 0.1971, 0.1971, 0.1702], ["O", "4c", 0.1971, 0.1971, 0.8305]], "relaxed_in": "r²SCAN", "before_relaxation": {"source": "a calculated one from the Alexandria database", "space_group": "P4_2nm", "cell": {"a": 4.633, "c": 9.655}, "sites": [["Sn", "2a", 0, 0, 0], ["Ru", "2a", 0, 0, 0.3307], ["Ir", "2a", 0, 0, 0.6681], ["O", "4c", 0.1838, 0.1838, 0.4995], ["O", "4c", 0.1968, 0.1968, 0.171], ["O", "4c", 0.1972, 0.1972, 0.8288]]}}, "notes_on_the_results": {"notes": ["Through its 6 O, Sn shares edges with 1 Ru and 1 Ir, and corners with 4 Ru and 4 Ir. Through its 6 O, Ru shares edges with 1 Sn and 1 Ir, and corners with 4 Sn and 4 Ir. Through its 6 O, Ir shares edges with 1 Sn and 1 Ru, and corners with 4 Sn and 4 Ru.", "The formation energy is relative to grey Sn, hcp Ru, fcc Ir and O₂ molecules.", "The magnetic order is undecided, since the lowest states are too close to rank with confidence.", "The band gap runs from the top of the valence bands at a point near k = (0.25, 0, 0.01) in the majority spin to the bottom of the conduction bands at a point near k = (0.42, 0.42, 0) in the other. The least direct gap within one spin lies at a point near k = (0.36, 0, 0). Here k is in the reciprocal axes of the conventional cell.", "Spin–orbit coupling changes the gap by at most a third, and on average narrows the direct gaps by under a third of the least one, so the bands are taken not to be inverted by it.", "Without a U, the gap in r²SCAN of a compound with moments on an open d shell can be several times too narrow.", "The two runs' gaps are 0.23 eV with the coupling and 0.22 eV without it. The gap with the coupling is given as it stands, so its difference from the ground state's own gap includes the change of PAW data.", "With spin–orbit coupling, Ir's spin density can point many ways within each atom, and r²SCAN has no unique form for that. The run with it takes the locally collinear form, which follows the spin's direction at each point. The gap and Ir's spin can depend strongly on that choice, and on the code. The projected form, which is our DFT code's default and takes only the spin along one axis, tends to give narrower gaps, and the multicollinear form wider ones. None is known to be the most accurate. We haven't tested this form's energies or densities of states against another code."]}, "run_times": {"relaxation_and_ground_state": ["The learned potential PET-MAD, first guess at the structure, which DFT may not use (18 atoms): 11 s on 4 vCPUs (AMD EPYC).", "Our DFT code, r²SCAN single point, 8 runs: from 6 s (18 atoms, 64 k-points, light settings) to 34 s (36 atoms, 32 k-points, spin-polarised, light settings) on 4 vCPUs, summing to 2.8 min.", "Our DFT code, r²SCAN single point, 6 runs (spin-polarised): from 9 s (36 atoms, 32 k-points, light settings) to 32 s (36 atoms, 98 k-points) on 16 vCPUs (AMD EPYC), summing to 1.7 min.", "Our DFT code, r²SCAN relaxation, 4 runs (spin-polarised): from 18 s (18 atoms, 100 k-points, 5 steps) to 44 s (36 atoms, 60 k-points, 6 steps) on 16 vCPUs (AMD EPYC), summing to 1.9 min.", "Our DFT code, r²SCAN single point (18 atoms, 64 k-points, spin-polarised, light settings): 24 s on 4 vCPUs (AMD EPYC).", "Our DFT code, r²SCAN single point with band energies, 3 runs (18 atoms, 196 k-points, spin-polarised): from 15 s (bands at 11 k-points) to 24 s (bands at 76 k-points) on 16 vCPUs (AMD EPYC), summing to 58 s.", "Our DFT code, r²SCAN single point with band energies (18 atoms, 64 k-points, bands at 21 k-points, spin-polarised): 2.0 min on 4 vCPUs (Intel Xeon).", "Our DFT code, r²SCAN+SOC single point with band energies (18 atoms, 64 k-points, bands at 21 k-points, with a search for the band edges over many further k-points): 2.0 min on 4 vCPUs (Intel Xeon).", "Together these used 1.7 vCPU-hours."]}}